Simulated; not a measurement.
{"formula": "La2P3", "space_group": "R-3m", "property": "Bader charges", "method": {"name": "r²SCAN, with Bader's analysis of the density", "program": "our DFT code", "known_error": "In our tests on over 100 crystals, our DFT code's and VASP's mean charges of an element differed by 0.01 e in the median, and by about 0.3 e at most, in perchlorates, where our DFT code's match a calculation with all the electrons."}, "notes": ["Sites are numbered by element in the order of the structure's list, and are given only where an element's atoms differ by 0.05 e or more.", "A Bader charge is not an oxidation state: in a salt it's usually smaller, and in an alloy it also counts how the atoms share the space.", "Our own script averages the atoms' charges, and gives any maximum of the density on a bond between two like atoms of a non-metal or metalloid to those atoms.", "Electrons between the atoms, as in an electride, count as an atom's unless the density has a maximum there."], "values": {"mean_charges_e": {"La": 1.65, "P": -1.1}, "charges_of_unlike_sites_e": {"P1": -1.71, "P2": -0.79}, "mean_basin_volumes_Å3": {"La": 21.8, "P": 24.7}}, "structure": {"cell": {"a": 4.228, "c": 22.83}, "sites": [["La", "6c", 0, 0, 0.4112], ["P", "3a", 0, 0, 0], ["P", "6c", 0, 0, 0.1692]], "relaxed_in": "r²SCAN", "starting_structure": "a calculated one from the Alexandria database"}, "ground_state": {"method": "r²SCAN", "program": "our DFT code", "energy_above_hull_meV_per_atom": 143, "magnetic_order": "none"}, "run_times": {"this_property": ["Our DFT code, r²SCAN single point with Bader charges (5 atoms, 864 k-points): 23 s on 4 vCPUs (Intel Xeon)."]}}